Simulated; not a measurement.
{"formula": "Ta6ReTc", "space_group": "I4/mmm", "property": "optical response and colour of a metal", "method": {"name": "r²SCAN", "program": "dft", "known_error": "In our tests on 21 metals, its reflectance near 633 nm missed the measured one by 4 percentage points in the median, but by 19 to 28 in copper, TiN and AuAl₂, and in an earlier test by 38 in VN."}, "notes": ["The spectrum is that of independent particles, without local fields or spin–orbit coupling. The free electrons' damping isn't calculated, but taken as 0.1 eV. The transitions between bands are smeared by 0.1 eV, and their lifetimes, which would smooth peaks and dips, are left out.", "A reflectance is a flat surface's at normal incidence, and the colour is that of its mirror reflection in daylight. They and ε are means over polarisations. The film is free-standing and has that mean ε, and the sunlight is AM1.5G. The sphere is far smaller than the wavelength, and a value for a range is a mean over photon energy. The dip is the lowest clear local minimum from 390 to 750 nm, and its place is only rough.", "The lowest plasmon is taken as the first energy at which ε₁ rises through zero with an ε₂ under 2, or under 5 if that zero is sharp. The strongest peak of energy loss can lie far higher. Over 8 eV ε₁ often grazes zero, so the plasmon can be many eV wide, and another zero could have counted. Its energy hasn't been tested against measurement."], "values": {"unscreened_plasma_energy_of_free_electrons_eV": 6.58, "least_unscreened_plasma_energy_over_polarisations_eV": 5.64, "polarisation_of_plasmon_and_onset": "across c", "lowest_plasmon_eV": 23.38, "interband_onset_eV": null, "reflectance_percent": {"450 nm": 50, "550 nm": 50, "633 nm": 58, "650 nm": 60}, "permittivity_at_633_nm": {"ε1": -2.1, "ε2": 22}, "dip_in_reflectance": {"wavelength_nm": 500, "reflectance_percent": 49}, "interband_ε2": {"0.5 eV": 23, "0.75 eV": 18, "1 eV": 18, "1.25 eV": 22, "1.5 eV": 22, "2 eV": 20, "3 eV": 21, "5 eV": 15}, "plasmonic_quality_−ε1/ε2_at_633_nm": 0.09, "colour_CIELAB": {"L*": 77, "a*": 5, "b*": 2, "C*": 5}, "sunlight_absorbed_by_an_opaque_piece_percent": 39, "daylight_through_a_10_nm_film_percent": 23, "width_of_hyperbolic_range_eV": 0.0, "absorption_of_a_small_sphere_in_water_um2_per_um3": {"400 to 700 nm": 12, "700 to 1350 nm": 5.3}, "mean_interband_ε2_from_800_to_2500_nm": 20}, "structure": {"cell": {"a": 4.532, "c": 13.25}, "sites": [["Ta", "4e", 0, 0, 0.2493], ["Ta", "8g", 0, 0.5, 0.1187], ["Re", "2a", 0, 0, 0], ["Tc", "2b", 0, 0, 0.5]], "relaxed_in": "r²SCAN", "starting_structure": "a calculated one from the Alexandria database"}, "ground_state": {"method": "r²SCAN", "program": "dft", "energy_above_hull_meV_per_atom": 17, "magnetic_order": "none"}, "notes_on_the_results": {"notes": ["The free electrons' plasma energy is 6.58 eV (7.0 across c and 5.6 along c). The plasmon is given for light polarised across c, where the crystal conducts best. That polarisation's ε₁ first rises through zero at 2.20 eV, but with an ε₂ of 16 that is too damped to count as a plasmon. The lowest zero that is sharp, or has little loss, is the plasmon at 23.38 eV.", "Up to 8 eV, the mean ε₂ of the transitions between bands has a local peak of 28 at 1.8 eV. For light polarised across c, the ε₂ of the transitions between bands is already over 1 at 0.3 eV, the lowest energy that is looked at, so no onset is given. A clear window, in which it stays under 1 just above the plasmon, is looked for only where the plasmon lies under 5 eV.", "At 633 nm, by axis, ε is −5.9 + 20i across c and 5.5 + 26i along c. Depending on the polarisation, it reflects 60% across c and 55% along c, a contrast of 5 points.", "The absorption of a small sphere of it in water has no strong, clear peak between 0.5 and 5 eV, but rises to 33 μm² per μm³ by 5 eV. The sphere's plasmon needs ε₁ near −3.5 and a small ε₂.", "From 1.31 eV to 2.20 eV, ε₁ is negative for one polarisation and positive for another, and that is the widest of several such stretches. But to count as hyperbolic it has to be larger in size than ε₂ in both, and no such range is 0.05 eV wide. Within that stretch it comes nearest at 1.84 eV, where ε is −6.2 + 26i across c and 6.9 + 29i along c."]}, "run_times": {"this_property": ["r²SCAN single point with independent-particle optics (8 atoms, 512 k-points, 137 bands, k·p interpolation between the k-points): 90 s on 4 vCPUs (Intel Xeon)."]}}